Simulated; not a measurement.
{"formula": "LaRhPdAl2", "space_group": "P4/nmm", "property": "electric field gradients and quadrupole couplings", "method": {"name": "r²SCAN", "program": "our DFT code", "known_error": "In our tests on 74 crystals, 83 quadrupole couplings of various elements lay typically 10% from the measured ones, and within 25% four times in five, though small ones can be far off."}, "notes": ["The gradients are for atoms at rest. Vzz is the tensor's principal value of largest size. A coupling is the size of eQVzz/h, for the isotope's tabulated quadrupole moment Q (Stone, IAEA, INDC(NDS)-0833, 2021). A site's number counts its element's sites in the structure's order.", "The gradient at Pd is what is left of large parts that cancel. In our repeats of gradients over 0.3 × 10²¹ V/m² that passed our other checks, our DFT code's and VASP's sizes differed by over a quarter at 3 of 36 sites of Pd and 12 of 55 of Pt."], "caution": "Some of these results are doubtful; see the notes after them.", "structure": {"origin_choice": 2, "cell": {"a": 4.361, "c": 10.124}, "sites": [["La", "2c", 0.25, 0.25, 0.2385], ["Pd", "2c", 0.25, 0.25, 0.6315], ["Rh", "2a", 0.75, 0.25, 0], ["Al", "2b", 0.75, 0.25, 0.5], ["Al", "2c", 0.25, 0.25, 0.8849]], "relaxed_in": "r²SCAN", "starting_structure": "a guess, made by putting other elements into a known structure and scaling its cell"}, "values": {"sites": {"La": {"Vzz_1e21_V_per_m2": -0.32, "asymmetry": 0.0, "isotope": "139La", "quadrupole_coupling_size_MHz": 1.58, "highest_NQR_line_MHz": 0.338}, "Pd": {"Vzz_1e21_V_per_m2": -1.51, "asymmetry": 0.0, "isotope": "105Pd", "quadrupole_coupling_size_MHz": 24.0, "highest_NQR_line_MHz": 7.21}, "Rh": {"Vzz_1e21_V_per_m2": 8.97, "asymmetry": 0.0}, "Al1": {"Vzz_1e21_V_per_m2": -0.11, "asymmetry": 0.0, "Vzz_axis": "along c", "isotope": "27Al", "quadrupole_coupling_size_MHz": 0.388, "highest_NQR_line_MHz": 0.116}, "Al2": {"Vzz_1e21_V_per_m2": -0.8, "asymmetry": 0.0, "Vzz_axis": "along c (towards a neighbouring Pd)", "isotope": "27Al", "quadrupole_coupling_size_MHz": 2.83, "highest_NQR_line_MHz": 0.848}}}, "ground_state": {"method": "r²SCAN", "program": "our DFT code", "energy_above_hull_meV_per_atom": 35, "magnetic_order": "none"}, "notes_on_the_results": {"notes": ["At Al1, a coarser mesh of k-points changes the gradient by 6%.", "By Löwdin's projections, Al1's p orbital along the axis of Vzz holds 0.74 electrons, and the two across it 0.72 each on average; Al2's p orbital along the axis of Vzz holds 0.80 electrons, and the two across it 0.69 each on average. These counts move charge from anions to cations, so they compare only between sites with like neighbours, and to about 0.03 electron. In our tests an imbalance of under 0.2 electron followed the gradient poorly.", "At La, Pd and Rh, a coarser mesh of k-points may change the gradient by up to a quarter, or by 0.04 × 10²¹ V/m² where it is small."]}, "run_times": {"this_property": ["Our DFT code, r²SCAN single point with electric field gradients (10 atoms, 2,028 k-points): 12 s on 16 vCPUs (AMD EPYC).", "Our DFT code, r²SCAN single point with electric field gradients (10 atoms, 968 k-points): 21 s on 4 vCPUs (AMD EPYC).", "Our DFT code, r²SCAN single point (10 atoms, 486 k-points): 20 s on 4 vCPUs (AMD EPYC).", "Together these used 5.9 vCPU-minutes."]}}